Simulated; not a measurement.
{"formula": "Co2VSi", "space_group": "Fm-3m", "property": "surface energy and work function", "of": {"face": "(1 1 1)", "terminations": ["V, with Co at 0.81 Å beneath it as cut", "Co, with Si at 0.81 Å beneath it as cut"]}, "method": {"name": "r²SCAN on a slab", "program": "dft", "known_error": "In our r²SCAN tests on four faces of Fe and Ni, work functions were 0.25 to 1.0 eV too low, and Fe's mean surface energy matched measurement; other magnets' are untested."}, "notes": ["Those differ slightly, which adds to the error of any difference between the runs, and can by itself fail a check.", "The surface stress is rough: in our test on one face of a metal, it went from 0.8 to 1.9 N/m with the mesh and the thickness.", "The moments are sizes, for each element's outermost atoms, however deep those lie. Each is within a sphere whose radius is about 0.4 of its atom's shortest bond, so a change in that bond at the face changes the value by that alone.", "The cut breaks 29.1 Co–V (2.44 Å), 21.9 Co–Co (2.82 Å), 21.9 V–Si (2.82 Å) and 14.6 Co–Si (2.44 Å) bonds per nm², for the two new faces together.", "The slab's two sides differ, so its energy and stress are their means, and any pair of numbers is in the order of the terminations.", "The slab is bare and stoichiometric. A learned potential (PET-OMat) chose its cut and starting positions, from which r²SCAN relaxed it, with its middle held. A reconstruction may have been missed, and no other thickness was tried.", "The remaining notes are on the crystal's structure and ground state.", "r²SCAN can give a metal moments that are too large, or that the real one lacks, and can choose the wrong order."], "caution": "Some of these results are doubtful; see the notes after them.", "structure": {"cell": {"a": 5.63}, "sites": [["Co", "8c", 0.25, 0.25, 0.25], ["V", "4a", 0, 0, 0], ["Si", "4b", 0.5, 0.5, 0.5]], "relaxed_in": "r²SCAN", "starting_structure": "a calculated one from the Materials Project", "slab": {"atoms": 16, "thickness_A": 13.0, "surface_cell": {"a": 3.98, "b": 3.98, "gamma": 120.0}}}, "values": {"mean_surface_energy_J_per_m2": 2.65, "work_function_eV": [4.15, 3.7], "mean_tensile_surface_stress_averaged_over_directions_N_per_m": 2.6, "outer_atoms_move_out_from_slab_middle_A": [{"V": -0.07}, {"Co": -0.29}], "moment_within_spheres_of_topmost_atoms_μB": [{"V": 1.51, "Co": 0.28}, {"V": 0.28, "Co": 1.09}], "their_moment_within_spheres_in_the_crystal_μB": [{"V": 0.69, "Co": 1.2}, {"V": 0.69, "Co": 1.2}]}, "ground_state": {"method": "r²SCAN", "program": "dft", "energy_above_hull_meV_per_atom": 0, "magnetic_order": "ferromagnetic"}, "notes_on_the_results": {"notes": ["The slab was started in the crystal's magnetic order, and no other was tried, but the spins of some Co atoms near a face turned over.", "Another cut of this face gives 2.73 J/m²."]}, "run_times": {"this_property": ["The learned potential PET-OMat, first guess at the structure, which DFT may not use (4 atoms): 10 s on 4 vCPUs (AMD EPYC).", "The learned potential PET-OMat, screening and relaxations of candidate slabs, 3 runs (at most 96 atoms): from 20 s (1 face) to 51 s (7 faces) on 16 vCPUs (Intel Xeon), summing to 98 s.", "r²SCAN relaxation in a fixed cell (24 atoms, 70 k-points, spin-polarised, cell with vacuum, 5 steps): 2.8 min on 4 vCPUs (Intel Xeon 6975P-C).", "r²SCAN relaxation in a fixed cell (32 atoms, 50 k-points, spin-polarised, cell with vacuum, 9 steps): 3.0 min on 16 vCPUs (AMD EPYC).", "r²SCAN single point, 4 runs (spin-polarised): from 52 s (4 atoms, 3,920 k-points) to 2.5 min (24 atoms, 140 k-points, cell with vacuum) on 4 vCPUs, summing to 5.3 min.", "r²SCAN single point, 5 runs (spin-polarised): from 25 s (16 atoms, 196 k-points, cell with vacuum) to 2.2 min (32 atoms, 112 k-points, cell with vacuum) on 16 vCPUs, summing to 6.2 min.", "r²SCAN relaxation in a fixed cell, with its SCF unconverged (16 atoms, 100 k-points, spin-polarised, cell with vacuum): 2.7 min on 16 vCPUs (AMD EPYC).", "r²SCAN relaxation in a fixed cell, 3 runs (spin-polarised, cell with vacuum): from 2.9 min (16 atoms, 100 k-points, 5 steps) to 13 min (16 atoms, 100 k-points, 6 steps) on 16 vCPUs, summing to 27 min.", "r²SCAN single point (32 atoms, 98 k-points, spin-polarised, cell with vacuum): 7.3 min on 16 vCPUs (AMD EPYC).", "Together these used 13 vCPU-hours.", "These runs were for 5 cuts of its faces together."]}}